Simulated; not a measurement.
{"formula": "Tl2HgGeTe4", "space_group": "I-42m", "property": "second-order optical susceptibility", "method": {"name": "r²SCAN perturbation theory to third order, for the electrons at low frequency with the ions held, on the structure from r²SCAN+rVV10", "program": "The DFT code, with our own scripts for the figures over directions", "known_error": "The error of these figures isn't known, since our tests against measurement counted no such run."}, "notes": ["The response has local fields but no excitons, and keeps r²SCAN's own gap, which is about 0.6 eV on its k-mesh, though a mesh can miss the band edges.", "If spin–orbit coupling, which this response leaves out, makes the real gap narrower than r²SCAN's is without it, the electrons' response is probably larger, and if it closes or inverts the gap these values don't hold.", "The remaining notes are on the crystal's structure and ground state.", "The ground state's two gaps alone don't show whether spin–orbit coupling has inverted the bands."], "caution": "Some of these results are doubtful; see the notes after them.", "structure": {"cell": {"a": 8.421, "c": 7.121}, "sites": [["Tl", "4c", 0, 0.5, 0], ["Hg", "2a", 0, 0, 0], ["Ge", "2b", 0, 0, 0.5], ["Te", "8i", 0.1749, 0.1749, 0.2763]], "relaxed_in": "r²SCAN+rVV10", "starting_structure": "a measured one from the Crystallography Open Database"}, "values": {"powder_d_pm_per_V": null, "largest_d_with_pump_and_harmonic_polarised_alike_pm_per_V": null}, "ground_state": {"method": "r²SCAN+rVV10", "program": "dft", "energy_above_hull_meV_per_atom": 0, "magnetic_order": "none"}, "notes_on_the_results": {"notes": ["This run failed a check, so its figures are only in these notes, as calculated, and aren't given as values. In r²SCAN+rVV10 the gap is only 0.15 eV, under our limit of 0.3 eV, below which a response of third order may be far off. In r²SCAN+rVV10 the least direct gap is only 0.47 eV, under our limit of 0.7 eV, below which a response of third order depends strongly on the gap, and may not be converged.", "d = χ⁽²⁾/2 in pm/V, with x, y and z along a, b and c: d₁₄ = −160, and symmetry gives the rest.", "Kurtz and Perry's root mean square over orientations, as for a powder, is 136 pm/V. With the pump and its harmonic polarised alike, d reaches 185 pm/V, at θ = 55° from z and φ = 45° from x.", "The electrons' refractive index at low frequency is 3.679 for light polarised across c and 3.881 along it. Miller's ratio, the powder's d over the cube of the mean susceptibility of 13.0, is 0.061 pm/V. The run bounds its own numerical error at 0.20 pm/V in an entry of d.", "The remaining notes are on the crystal's structure and ground state.", "In r²SCAN+rVV10, a gap as narrow as this crystal's is often half the real one, or less."]}, "run_times": {"this_property": ["r²SCAN DFPT Raman tensors and χ⁽²⁾ with their ground state (8 atoms, 4×4×4 k-mesh, 8×8×8 k-mesh for the density and further k-points of its own for the field's response): 21 min on 16 vCPUs (AMD EPYC)."]}}